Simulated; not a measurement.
{"formula": "Co3OF5", "space_group": "Pmn2_1", "property": "magnetic ground state among collinear orders", "method": {"name": "r²SCAN+U (U = 2.3 eV on Co)", "program": "dft", "known_error": "On oxides and halides with a U in our tests, it told rightly whether a magnet has a net moment or is an antiferromagnet in 158 of 184, missed measured ordered moments by 0.3 μB on average, and gave an order to 10 of 11 that really have none. Its competing phases and elements may have used any of our builds. Put on one zero, their energies agreed within 0.13 meV per atom in nine of ten, but about one magnetic run in fifty ended in another state."}, "notes": ["The moments are spins alone, and a site's is that within a sphere whose radius is about 0.4 of its atom's shortest bond.", "A label such as Co1 counts that element's sites, in the structure's order.", "In our tests on five chlorides and bromides, the gap in r²SCAN with a U was up to 1.5 eV too narrow. We have tested no fluoride, whose gap may be several eV too narrow."], "caution": "Some of these results are doubtful; see the notes after them.", "structure": {"cell": {"a": 9.417, "b": 4.652, "c": 4.616}, "sites": [["Co", "2a", 0, 0.2114, 0], ["Co", "4b", 0.1604, 0.7502, 0.4606], ["O", "2a", 0, 0.9448, 0.2656], ["F", "2a", 0, 0.5249, 0.6867], ["F", "4b", 0.1652, 0.0518, 0.7717], ["F", "4b", 0.1669, 0.4376, 0.161]], "relaxed_in": "r²SCAN+U (U = 2.3 eV on Co)", "starting_structure": "a calculated one from the Materials Project"}, "values": {"magnetic_order": "antiferromagnetic", "kind_of_order_is_decided_in_this_method": false, "net_moment_μB_per_formula_unit": 0.0, "site_moments_μB": {"Co1": [2.82, -2.82], "Co2": [2.56, -2.56], "O": [0.34, -0.34], "F2": [0.04, -0.04], "F3": [0.04, -0.04]}, "list_of_orders": [{"order": "the ground state's order (spins opposed in none of the Co2–Co2 pairs at 3.03 Å, none of the Co1–Co2 pairs at 3.21 Å, all at 3.42 Å, all at 3.64 Å, all of the Co2–Co2 pairs at 3.72 Å and all of the Co1–Co2 pairs at 3.84 Å)", "energy_meV_per_magnetic_atom": -38}, {"order": "spins opposed in none of the Co2–Co2 pairs at 3.03 Å, all of the Co1–Co2 pairs at 3.21 Å, all at 3.42 Å, all at 3.64 Å, none of the Co2–Co2 pairs at 3.72 Å and all of the Co1–Co2 pairs at 3.84 Å", "energy_meV_per_magnetic_atom": -34}, {"order": "spins opposed in none of the Co2–Co2 pairs at 3.03 Å, all of the Co1–Co2 pairs at 3.21 Å, all at 3.42 Å, half at 3.64 Å, all of the Co2–Co2 pairs at 3.72 Å and none of the Co1–Co2 pairs at 3.84 Å", "energy_meV_per_magnetic_atom": -29}, {"order": "spins opposed in all of the Co2–Co2 pairs at 3.03 Å, half of the Co1–Co2 pairs at 3.21 Å, half at 3.42 Å, half at 3.64 Å, all of the Co2–Co2 pairs at 3.72 Å and half of the Co1–Co2 pairs at 3.84 Å", "energy_meV_per_magnetic_atom": -12.3}, {"order": "parallel spins", "energy_meV_per_magnetic_atom": 0}]}, "ground_state": {"method": "r²SCAN+U", "program": "dft", "energy_above_hull_meV_per_atom": 47}, "notes_on_the_results": {"notes": ["By their coarse meshes of k-points, the list's energies can be several meV off.", "Spins are parallel out to 3.21 Å, and opposed in all of the Co1–Co2 pairs at 3.38 Å and in all at 3.62 Å. The spins form alternating (001) layers, 2.3 Å apart.", "This is the lowest state found from 19 collinear starts. The list's distances and energies, per Co, are from rougher runs with fewer k-points, on the structure relaxed from parallel spins. With the two compared states relaxed and with the full k-points, this state lies 63 meV per Co below parallel spins. The list leaves out further states, from −28 up.", "The electrons with a U may settle in several states, and this is the lowest that a search found in this cell."]}}